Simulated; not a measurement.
{"formula": "Ca2Al2O5", "space_group": "Ima2", "property": "point defect", "of": {"defect": "interstitial H"}, "method": {"name": "HSE06 supercell at one k-point, with the atoms relaxed from where r²SCAN left them after a search in PBEsol, and corrected for its size, with r²SCAN's changes of energy in a larger supercell of 216 atoms", "program": "VASP 6.6.1, with our DFT code for the band gap and the permittivities, and pydefect 0.10.1 for the correction", "known_error": "Hydrogen's levels were 0.09 eV from measured ones on average in eight semiconductors, though in wide gaps it came out deep where a shallow state is also seen; those tests had no larger supercell and no relaxation in the hybrid."}, "notes": ["Charges from +1 to −1 were calculated, in a supercell of 90 atoms whose images lie 11.0 Å apart. There, at one mean-value k-point, away from Γ, VASP relaxed 25 defect structures with PBEsol, and then, with r²SCAN, the best at each charge that the defect held. A relaxation stops, often at its first step in the second functional, once it is predicted to gain under 4 meV more in the first or 8 meV in the second, and that gain is counted. One that runs out of steps may have up to 50 meV left. The size correction (after Kumagai and Oba) uses a static permittivity of 9.8 to 14.3 by axis.", "Only its likeliest places were calculated, so a lower one may have been missed. Only the nearest neighbours are listed, so longer bonds may be left out.", "The remaining notes are on the crystal's structure and ground state.", "The measured crystal that matches it was made under high pressure, and may be only metastable at normal pressure.", "The gap in r²SCAN is typically 20 to 30% too narrow, by our tests."], "caution": "Some of these results are doubtful; see the notes after them.", "structure": {"cell": {"a": 14.374, "b": 5.404, "c": 5.228}, "sites": [["Ca", "8c", 0.1074, 0.0245, 0], ["Al", "4a", 0, 0, 0.4936], ["Al", "4b", 0.25, 0.5744, 0.0427], ["O", "4b", 0.25, 0.6365, 0.3791], ["O", "8c", 0.0104, 0.7477, 0.2447], ["O", "8c", 0.1412, 0.0562, 0.4792]], "relaxed_in": "r²SCAN", "starting_structure": "a measured one from the Crystallography Open Database"}, "values": {"host_band_gap_eV": 5.36, "stable_charges": [1, -1], "transition_levels": [{"charges": "+1/-1", "above_valence_band_eV": 2.98, "below_conduction_band_eV": 2.38}]}, "ground_state": {"method": "r²SCAN", "program": "our DFT code", "energy_above_hull_meV_per_atom": 0, "magnetic_order": "none"}, "notes_on_the_results": {"notes": ["VASP then relaxed the perfect cell and three of the defect's structures in HSE06, on the same lattice. The perfect cell's atoms moved by up to 0.01 Å, which gained 0.01 eV, and the defect's structures were given the same moves beforehand. The valence-band top is the perfect cell's highest level, moved by r²SCAN's step from its k-point to the true top. The gap of 5.36 eV is HSE06's by our DFT code on r²SCAN's structure, plus the 0.06 eV by which relaxing widened it at the cell's k-point.", "With r²SCAN, VASP also relaxed the states that are stable or nearly so in a larger supercell, of 216 atoms whose images lie 14.4 Å apart, and corrected them likewise. That changed their energies by 0.00 eV at +1, 0.00 eV at 0 and +0.02 eV at −1. HSE06 wasn't run in that cell, and its energies at those charges are given the same changes.", "As the Fermi level rises through the gap, the defect's charge goes from +1 to −1. (+1/−1) lies 2.98 eV above the valence-band top and 2.38 eV below the conduction-band bottom. It takes more than one electron at once (negative U), and there the charge 0 lies 1.38 eV higher.", "Counting from the valence-band top, the study from r²SCAN's energies, in HSE06's gap of 5.30 eV on r²SCAN's structure, has (+1/−1) at 2.85 eV.", "At a charge of +1, it has 1 O at 0.98 Å. At a charge of −1, it has 1 Al at 1.85 Å and 2 Ca at 2.34 Å.", "The defect's own relaxation in HSE06 gained 0.01 eV at +1, 0.01 eV at 0 and 0.01 eV at −1.", "From H₂ gas at 1000 K and 1 bar, whatever else that would form, H⁺ costs −1.18 eV with the Fermi level at the valence-band top.", "HSE06 often makes so wide a gap too narrow, by a few tenths of an eV or, in the widest, by over 2 eV, so levels may lie further from one edge or both than is given, and one just inside the true gap may be missed."]}, "run_times": {"this_property": ["Our DFT code, r²SCAN single point (18 atoms, 72 k-points): 12 s on 4 vCPUs (AMD EPYC).", "Our DFT code, HSE06 single point with band energies (18 atoms, 32 k-points, bands at 2 k-points): 44 s on 16 vCPUs (AMD EPYC).", "Our DFT code, r²SCAN single point with band energies (18 atoms, 128 k-points, bands at 4 k-points): 16 s on 4 vCPUs (AMD EPYC).", "Our DFT code, r²SCAN DFPT Γ-point phonons, permittivity and Born charges with their ground state (18 atoms, 72 k-points, further k-points of its own for the field's response): 36 s on 16 vCPUs (AMD EPYC).", "pydefect, finite-size charge corrections, 29 runs: 2 to 3 s each on 4 vCPUs (AMD EPYC), summing to 68 s.", "Its runs, timed or not, include those on the perfect crystal, and the semilocal search for the defect's structures."]}}